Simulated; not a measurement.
{"formula": "CrFeCoGe", "space_group": "Imm2", "property": "magnetic ground state among collinear orders", "method": {"name": "r²SCAN", "program": "dft", "known_error": "On metals of V to Ni other than oxides and halides in our tests, it told rightly whether a magnet has a net moment or is an antiferromagnet in 82 of 96, made strong magnets' net moments 14% too large on average, and gave moments to 13 of 22 that have no magnetic order."}, "notes": ["The moments are spins alone, and a site's is that within a sphere whose radius is about 0.4 of its atom's shortest bond.", "r²SCAN puts the magnetic metals Cr, Fe and Co too low in energy beside many of their compounds, so one that has been made can seem unstable, most of all where that element is among its competing phases.", "r²SCAN can give a metal moments that are too large, or that the real one lacks, and can choose the wrong order."], "caution": "Some of these results are doubtful; see the notes after them.", "structure": {"cell": {"a": 3.927, "b": 3.932, "c": 6.11}, "sites": [["Cr", "2a", 0, 0, 0], ["Fe", "2b", 0, 0.5, 0.2629], ["Co", "2b", 0, 0.5, 0.7515], ["Ge", "2a", 0, 0, 0.5062]], "relaxed_in": "r²SCAN", "starting_structure": "a calculated one from the Materials Cloud three-dimensional crystals database, as copied in the data set Massive Atomic Diversity"}, "values": {"magnetic_order": "antiferromagnetic", "kind_of_order_is_decided_in_this_method": true, "net_moment_μB_per_formula_unit": 0.0, "site_moments_μB": {"Cr": [2.34, -2.34], "Fe": [1.6, -1.6], "Co": [1.16, -1.16], "Ge": [0.04, -0.04]}, "list_of_orders": [{"order": "parallel spins (0.1 μB on Fe)", "energy_meV_per_magnetic_atom": 0}, {"order": "spins opposed in half of the Cr–Fe pairs at 2.46 Å and 1/3 of the Co–Fe pairs at 2.84 Å", "energy_meV_per_magnetic_atom": 1.7}, {"order": "spins opposed in 3/4 of the Cr–Fe pairs at 2.46 Å and half of the Co–Fe pairs at 2.84 Å", "energy_meV_per_magnetic_atom": 8.2}, {"order": "the ground state's order (spins opposed in half of the Cr–Fe pairs at 2.46 Å and 2/3 of the Co–Fe pairs at 2.84 Å)", "energy_meV_per_magnetic_atom": 17.4}, {"order": "Cr and Co opposed to Fe (spins opposed in all of the Cr–Fe pairs at 2.46 Å and all of the Co–Fe pairs at 2.84 Å)", "energy_meV_per_magnetic_atom": 27}]}, "measured": ["Measured on CrFeCoGe (F-43m): saturation moment per atom 0.75 μB (polycrystal, 5 K, M(H) in a PPMS)."], "ground_state": {"method": "r²SCAN", "program": "dft", "energy_above_hull_meV_per_atom": 166}, "notes_on_the_results": {"notes": ["By their coarse meshes of k-points, the list's energies can be several meV off.", "The crystal's relaxation began in space group F-43m with 4 atoms in the primitive cell, and didn't keep that symmetry.", "Spins are opposed in all of the Cr–Fe pairs at 2.44 Å and in half of the Co–Cr pairs at 2.49 Å. The spins form alternating (100) layers, 2.0 Å apart. In the usual cubic axes of the undistorted crystal, they are (110) layers.", "This is the lowest state found from 18 collinear starts. The list's distances and energies, per Cr or Fe or Co atom, are from rougher runs with fewer k-points, on the structure relaxed from parallel spins. With the two compared states relaxed and with the full k-points, this state lies 26 meV per Cr or Fe or Co atom below parallel spins. The list leaves out further states, from +19.4 up.", "This order ends lower than in the list, after a relaxation that strains the crystal by up to 7.4% and shifts atoms by up to 0.04 Å."]}}